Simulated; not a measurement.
{"formula": "NbMnNi4", "space_group": "C2/m", "property": "magnetocrystalline anisotropy and orbital moments", "method": {"name": "r²SCAN with spin–orbit coupling, in the projected form, by second variation, summed by tetrahedra", "program": "dft", "known_error": "On 20 ferromagnetic metals in our tests, given their measured structures and orders, it had the measured easy direction for 16 and the anisotropy constant within a factor of two for 10, but another order can reverse its sign. r²SCAN has no unique form for spins that can tilt. On 60 random magnets with small cells, in the DFT code but with smearing, older PAW data and coarser k-meshes, the spin–orbit part in its multicollinear form, which we trust less, differed from the projected form's by a median of 21%, and had the other sign for 6. In the projected form, second variation came within 10% of self-consistent runs for 56 of the 58 of those that had both."}, "notes": ["The anisotropy is for 0 K, and includes the dipolar energy. We haven't tested the orbital moments against measurements.", "An element's sites are numbered as they come in the structure.", "The remaining notes are on the crystal's structure and ground state.", "r²SCAN can give a metal moments that are too large, or that the real one lacks, and can choose the wrong order."], "caution": "Some of these results are doubtful; see the notes after them.", "structure": {"cell": {"a": 8.269, "b": 3.397, "c": 5.496, "beta": 109.88}, "sites": [["Nb", "2a", 0, 0, 0], ["Mn", "2c", 0, 0, 0.5], ["Ni", "4i", 0.3328, 0, 0.661], ["Ni", "4i", 0.3332, 0, 0.1707]], "relaxed_in": "r²SCAN", "starting_structure": "a calculated one from the Alexandria database"}, "values": {"anisotropy_constant_MJ_per_m3": 0.12, "anisotropy_energy_meV_per_magnetic_atom": 0.055, "easy_axis": "[0.08 0 1]", "hard_axis": "[301]", "direction_is_clear_of_the_k_point_error": true, "orbital_moments_μB": {"spins along [0.08 0 1]": {"Mn": 0.015, "Ni1": 0.014, "Ni2": 0.007}, "spins along b": {"Mn": 0.018, "Ni1": 0.014, "Ni2": 0.005}}}, "ground_state": {"method": "r²SCAN", "program": "dft", "energy_above_hull_meV_per_atom": 109, "magnetic_order": "antiferromagnetic"}, "notes_on_the_results": {"notes": ["In the calculated order, spins are parallel out to 3.40 Å, and opposed in all of the Mn–Mn pairs at 4.47 Å and in all at 5.50 Å. The real crystal's pattern can be another.", "Spin–orbit coupling is added to the collinear state by second variation. In r²SCAN the spin moments within atomic spheres are Mn ±3.44, Ni1 ±0.18, Ni2 ±0.12 μB.", "The easiest direction is [0.08 0 1]. Spins along b cost 0.055 meV per magnetic atom more, and along [301], the hardest, 0.141. The barrier between the first two is K = 0.122 MJ/m³, to within about 0.017 from the k-points and how they are summed.", "In meV per magnetic atom, the energy along b less that along [0.08 0 1] is made of +0.096 from spin–orbit coupling in second variation with smearing, +0.015 from removing the smearing and −0.056 from the dipolar fields between the atoms (without a sample's shape). Half the change in each element's spin–orbit energy is Nb +0.120, Mn +0.173, Ni −0.197. That splits what two elements cause together equally between them, and would add up to the first part if second order were exact.", "Orbital moments are means over a site's atoms, projected on orthogonalised (Löwdin) atomic orbitals, in second variation, and positive where parallel to the atom's spin.", "The elements' parts nearly cancel, so second variation may be far off a self-consistent result.", "The dipolar part is summed over the spin density of the run without spin–orbit coupling. It leaves out each atom's field on itself, taking an atom to be all the points that lie nearest to it. With touching spheres as the atoms, it would be −0.055 meV per magnetic atom, in place of −0.056.", "In its projected form, r²SCAN sees the spin density only along the direction that is being tested, so a tilt of the spins away from that direction has no exchange field.", "The finest k-mesh has 2,304 points. The directions' energies are summed on it by tetrahedra, which have no smearing but converge more slowly with the k-mesh. The density, the spin and orbital moments and the elements' shares have a Gaussian smearing of 0.1 eV. The PAW data and the cutoff, of 528 eV, are the defaults of the DFT code."]}, "run_times": {"this_property": ["r²SCAN single point (12 atoms, 288 k-points, spin-polarised): 35 s on 8 vCPUs (Intel Xeon).", "NumPy and SciPy, dipolar sum over the spin density: 4 s on 8 vCPUs (Intel Xeon).", "r²SCAN single point with force-theorem magnetic anisotropy, continued from the converged state (12 atoms, 288 k-points, 2,304-point k-mesh for the non-self-consistent bands, spin-polarised): 8.0 min on 8 vCPUs (Intel Xeon).", "Together these used 69 vCPU-minutes."]}}